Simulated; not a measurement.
{"formula": "PbO", "space_group": "Cmcm", "property": "phonon spectrum", "method": {"name": "harmonic phonons by finite displacements in r²SCAN+rVV10", "program": "Our DFT code for the forces and phonopy 4.13 for the interpolation, with our own scripts for the force constants and sums", "known_error": "In our tests of r²SCAN, 11 of 136 crystals with a measured structure had an imaginary mode, and in 7 crystals whose lowest mode was at 20i to 73i cm⁻¹, VASP's lay within 9 cm⁻¹ of it."}, "notes": ["The force constants are from frozen waves at 12 distinct wavevectors, on a superlattice that is at least 9 Å across.", "The LO–TO splitting is from Born charges and ε∞ found by perturbation theory in our DFT code with r²SCAN.", "The optical frequencies at Γ are without the shift of the longitudinal modes.", "The zone's boundary is listed only where a wave doubles the cell.", "The dispersion's lines are in the reciprocal axes of the conventional cell, and run from Γ up to the wave that doubles the primitive cell. A point with * is interpolated, which is least sure for the lowest branches, and can make a real mode imaginary. At ζ = 0 the longitudinal modes have their shift for that direction. On a superlattice under 10 Å across, a low mode with * can be off by half or more, as one was in our test of HfVGe.", "A negative frequency is an imaginary one.", "Wavevectors q are in the reciprocal axes of the conventional cell. After ≡ comes the shortest equivalent one.", "The vibrations are calculated without spin–orbit coupling, which can shift them with such heavy atoms.", "The remaining notes are on the crystal's structure and ground state.", "The gap in r²SCAN+rVV10 is typically 20 to 30% too narrow, by our tests.", "With spin–orbit coupling a gap in r²SCAN+rVV10 is usually too narrow, so it needn't be nearer the real one than the gap without."], "caution": "Some of these results are doubtful; see the notes after them.", "values": {"has_imaginary_modes": true, "most_imaginary_frequency_cm-1": -127, "most_imaginary_at": "q = (1/2, 0, 1/2)", "highest_frequency_cm-1": 526, "optical_frequencies_at_gamma_cm-1": [-81, -68, 28, 32, 145, 252, 258, 420, 445], "highest_longitudinal_frequency_at_gamma_cm-1": 526, "frequencies_at_zone_boundary_cm-1": {"q = (1/2, 1/2, 1/2)": [-127, -127, 84, 84, 91, 91, 94, 94, 284, 284, 409, 409], "q = (1, 0, 0) ≡ (0, 1, 0)": [-73, -69, -14, 25, 27, 31, 31, 140, 252, 255, 414, 525], "q = (1/2, 1/2, 0)": [18, 25, 75, 82, 143, 145, 297, 297, 301, 304, 404, 444], "q = (1, 0, 1/2) ≡ (0, 1, 1/2)": [20, 20, 75, 75, 147, 147, 292, 292, 302, 302, 428, 428], "q = (0, 0, 1/2)": [20, 20, 84, 84, 142, 142, 293, 293, 303, 303, 429, 429]}, "dispersion_cm-1": {"(ζ, 0, 0)": {"ζ = 0": [-81, 0, 0, 0, 28, 32, 145, 253, 258, 386, 420, 445], "ζ = 1/12*": [-83, -12, 18, 31, 31, 46, 145, 260, 265, 373, 425, 440], "ζ = 1/4*": [-40, 27, 28, 81, 97, 98, 145, 297, 307, 324, 413, 433], "ζ = 1/2": [18, 25, 75, 83, 142, 145, 297, 297, 302, 303, 404, 444], "ζ = 3/4*": [-35, 21, 44, 72, 102, 104, 137, 260, 305, 305, 406, 463], "ζ = 1": [-73, -69, -14, 25, 27, 31, 31, 140, 252, 255, 414, 525]}, "(0, ζ, 0)": {"ζ = 0": [-81, -68, 0, 0, 0, 28, 32, 145, 253, 258, 420, 526], "ζ = 1/4*": [-80, -68, -6, 9, 11, 29, 32, 144, 253, 257, 419, 525], "ζ = 1/2": [-77, -68, -10, 17, 21, 30, 30, 143, 254, 255, 417, 525], "ζ = 3/4*": [-74, -69, -13, 22, 29, 29, 31, 141, 253, 255, 415, 525], "ζ = 1": [-73, -69, -14, 25, 27, 31, 31, 140, 252, 255, 414, 525]}, "(0, 0, ζ)": {"ζ = 0": [-68, 0, 0, 0, 28, 32, 145, 253, 258, 384, 420, 445], "ζ = 1/8*": [-21, 11, 28, 45, 66, 69, 143, 267, 268, 364, 433, 439], "ζ = 1/4*": [-12, 28, 45, 79, 104, 141, 169, 287, 295, 334, 426, 443], "ζ = 3/8*": [10, 26, 68, 90, 130, 143, 245, 299, 309, 313, 421, 439], "ζ = 1/2": [20, 20, 84, 84, 142, 142, 293, 293, 303, 303, 429, 429]}}, "density_of_states": {"bin_width_cm-1": 40, "percent_of_modes": [8, 19, 14, 11, 1, 2, 7, 14, 3, 2, 12, 2, 1, 0], "percent_imaginary": 4.7}, "mean_frequency_cm-1": null, "zero_point_energy_meV_per_atom": null, "vibrational_entropy_J_per_K_mol_atoms": null, "isochoric_heat_capacity_J_per_K_mol_atoms": null}, "structure": {"cell": {"a": 3.471, "b": 12.591, "c": 3.497}, "sites": [["Pb", "4c", 0, 0.14, 0.25], ["O", "4c", 0, 0.3162, 0.25]], "relaxed_in": "r²SCAN+rVV10", "starting_structure": "a calculated one from the Open Quantum Materials Database"}, "ground_state": {"method": "r²SCAN+rVV10", "program": "our DFT code", "energy_above_hull_meV_per_atom": 53, "magnetic_order": "none"}, "notes_on_the_results": {"notes": ["There are imaginary modes at 7 of the 12 wavevectors that were calculated. The lowest calculated mode is 127i cm⁻¹ at q = (1/2, 0, 1/2). It has 97% of its kinetic energy on O. O moves furthest. So the crystal would distort at 0 K, unless zero-point motion prevents it. Heat can make such a structure stable, which harmonic phonons can't show.", "The sums over the modes don't count as values, since they need every mode to be real. With every imaginary mode, which is 4.7% of all, taken as a real one of the same size, the sums over the zone give a mean frequency of 191 cm⁻¹, a zero-point energy of 35.5 meV per atom, and at 298 K an entropy of 36.7 and a heat capacity of 22.6 J/(K·mol of atoms). The lowest gap in the spectrum runs from 386 to 393 cm⁻¹.", "The remaining notes are on the crystal's structure and ground state.", "The crystal lies 53 meV per atom above another structure of this formula, a measured one (COD 9012701) in space group P4/nmm."]}, "run_times": {"this_property": ["Our DFT code, r²SCAN+rVV10 single point, 7 runs (4 atoms, 480 k-points): 11 to 24 s each on 4 vCPUs (Intel Xeon), summing to 2.5 min.", "Our DFT code, r²SCAN+rVV10 single point, 36 runs: from 6 s (8 atoms, 240 k-points) to 30 s (16 atoms, 120 k-points) on 16 vCPUs (Intel Xeon), summing to 11 min.", "Our DFT code, r²SCAN DFPT permittivity and Born charges with their ground state (4 atoms, 216 k-points, further k-points of its own for the field's response): 49 s on 4 vCPUs (Intel Xeon).", "phonopy, phonon spectrum and thermal properties from given force constants (4 atoms): 2 s on 4 vCPUs (AMD EPYC).", "phonopy, phonon density of states from given force constants (4 atoms): 2 s on 4 vCPUs (AMD EPYC).", "phonopy, phonon dispersion from given force constants (4 atoms): 2 s on 4 vCPUs (AMD EPYC).", "Together these used 3.0 vCPU-hours."]}}